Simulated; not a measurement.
{"formula": "V2O3F", "space_group": "Cmcm", "property": "phonon spectrum", "method": {"name": "harmonic phonons by finite displacements in r²SCAN+U", "program": "The DFT code for the forces and phonopy 4.13 for the dynamical matrices, with our own scripts for the force constants, their interpolation and the sums", "known_error": "In our tests of r²SCAN on magnetic insulators, mostly with a U, the highest optical frequency at Γ, without any longitudinal shift, was typically 1% from the measured one and at worst 35% (17 crystals), and the entropy, which lacks the spins' part, up to 22% too low (4). Those tests had phonopy's usual interpolation, and not this one, which hasn't been tested against measurement. It's least sure for the softest sound waves, which it can make too stiff or too soft, and so for the displacements, above all in layers, chains or molecules."}, "notes": ["The force constants are from frozen waves at 8 distinct wavevectors, on a superlattice that is at least 9 Å across.", "Its magnetic state has less symmetry than its space group, as has any distortion that comes with it, which can split modes, and where it makes two kinds of one named point, the softer is listed.", "The LO–TO splitting is from Born charges and ε∞ found by perturbation theory with PBEsol+U, on the crystal as relaxed in PBEsol+U, with a U of 2.4 eV on V, so the longitudinal modes and the highest frequency are less sure than the rest.", "The optical frequencies at Γ are without the shift of the longitudinal modes.", "On a superlattice under 10 Å across the displacements may be off by 5% or more, since it has few of the long waves on which they rest.", "The sums over the modes are given whether or not the crystal survives to each temperature, and leave out anharmonicity, thermal expansion and the spins' part.", "An instability between the calculated wavevectors could be missed, as could a weak one to a uniform strain.", "The Debye temperature is that of a Debye spectrum with the same mean frequency, and can lie far from the usual one, which rests on the sound waves.", "Wavevectors q are in the reciprocal axes of the conventional cell.", "The remaining notes are on the crystal's structure and ground state.", "In our tests on oxides, the gap in r²SCAN with a U missed measured ones by 0.5 eV on average, and was about as often too wide as too narrow.", "r²SCAN+U can choose the wrong magnetic order, or give one to a crystal that really has none."], "caution": "The crystal's structure or ground state is in some doubt; see the notes after the results.", "values": {"has_imaginary_modes": false, "highest_frequency_cm-1": 872, "optical_frequencies_at_gamma_cm-1": [124, 198, 223, 224, 226, 239, 263, 267, 267, 286, 289, 304, 319, 334, 375, 378, 390, 392, 406, 427, 455, 474, 493, 504, 509, 509, 529, 548, 609, 668, 683, 728, 821], "highest_longitudinal_frequency_at_gamma_cm-1": 872, "frequencies_at_zone_boundary_cm-1": {"q = (1/2, 1/2, 0)": [101, 135, 138, 158, 194, 199, 206, 226, 228, 247, 251, 260, 273, 287, 303, 305, 324, 347, 369, 406, 424, 444, 448, 451, 482, 495, 500, 510, 536, 577, 598, 612, 624, 673, 822, 828], "q = (1/2, 1/2, 1/2)": [102, 102, 173, 173, 184, 184, 213, 213, 241, 241, 276, 276, 307, 307, 323, 323, 338, 338, 361, 361, 410, 410, 446, 446, 494, 494, 508, 508, 558, 558, 598, 598, 675, 675, 794, 794], "q = (1, 0, 0)": [106, 111, 132, 157, 178, 185, 194, 222, 233, 259, 273, 275, 279, 282, 293, 297, 307, 323, 392, 407, 426, 429, 442, 467, 474, 485, 496, 503, 510, 525, 567, 606, 684, 736, 755, 850], "q = (0, 0, 1/2)": [120, 120, 122, 122, 186, 186, 201, 201, 249, 249, 265, 265, 300, 300, 347, 347, 365, 365, 370, 370, 391, 391, 452, 452, 481, 481, 491, 491, 524, 524, 640, 640, 670, 670, 782, 782], "q = (1, 0, 1/2)": [158, 158, 164, 164, 177, 177, 210, 210, 233, 233, 246, 246, 286, 286, 309, 309, 345, 345, 396, 396, 426, 426, 444, 444, 486, 486, 499, 499, 532, 532, 556, 556, 714, 714, 791, 791]}, "dispersion_cm-1": {"(ζ, 0, 0)": {"ζ = 0": [0, 0, 0, 124, 198, 223, 224, 226, 244, 263, 267, 267, 286, 289, 319, 319, 334, 375, 378, 390, 406, 427, 430, 455, 474, 493, 504, 509, 510, 529, 609, 668, 683, 721, 728, 821], "ζ = 1/2*": [74, 104, 165, 166, 196, 197, 206, 221, 223, 255, 260, 278, 285, 299, 304, 314, 320, 348, 363, 393, 406, 425, 437, 460, 484, 498, 501, 507, 544, 594, 597, 612, 617, 732, 751, 834], "ζ = 1": [106, 111, 132, 157, 178, 185, 194, 222, 233, 259, 273, 275, 279, 282, 293, 297, 307, 323, 392, 407, 426, 429, 442, 467, 474, 485, 496, 503, 510, 525, 567, 606, 684, 736, 755, 850]}, "(0, ζ, 0)": {"ζ = 0": [0, 0, 0, 124, 198, 224, 224, 226, 239, 263, 267, 267, 286, 289, 304, 319, 366, 375, 382, 390, 392, 406, 427, 455, 474, 493, 504, 509, 509, 535, 548, 615, 668, 683, 821, 872], "ζ = 1/2*": [70, 88, 111, 172, 189, 190, 206, 212, 233, 246, 255, 261, 273, 275, 315, 322, 328, 340, 407, 408, 414, 440, 444, 454, 480, 494, 495, 506, 509, 520, 558, 604, 682, 692, 802, 862], "ζ = 1": [106, 111, 132, 157, 178, 185, 194, 222, 233, 259, 273, 275, 279, 282, 293, 297, 307, 323, 392, 407, 426, 429, 442, 467, 474, 485, 496, 503, 510, 525, 567, 606, 684, 736, 755, 850]}, "(0, 0, ζ)": {"ζ = 0": [0, 0, 0, 124, 203, 223, 224, 226, 239, 263, 267, 267, 286, 289, 304, 319, 334, 375, 378, 390, 392, 406, 430, 460, 475, 493, 504, 509, 529, 548, 609, 651, 668, 683, 728, 821], "ζ = 1/4*": [60, 61, 118, 137, 191, 195, 218, 221, 226, 244, 257, 269, 320, 321, 323, 336, 337, 343, 370, 385, 397, 413, 429, 467, 474, 484, 493, 512, 519, 539, 623, 649, 667, 676, 747, 811], "ζ = 1/2": [120, 120, 122, 122, 186, 186, 201, 201, 249, 249, 265, 265, 300, 300, 347, 347, 365, 365, 370, 370, 391, 391, 452, 452, 481, 481, 491, 491, 524, 524, 640, 640, 670, 670, 782, 782]}}, "density_of_states": {"bin_width_cm-1": 50, "percent_of_modes": [0, 2, 5, 10, 11, 11, 10, 8, 8, 10, 8, 4, 3, 4, 1, 3, 3, 0]}, "mean_frequency_cm-1": 387, "mean_frequency_by_element_cm-1": {"V": 323, "O": 454, "F": 315}, "debye_temperature_of_the_mean_frequency_K": 743, "widest_gap_cm-1": 0, "zero_point_energy_meV_per_atom": 72.0, "vibrational_free_energy_meV_per_atom": {"50 K": 72, "100 K": 71, "200 K": 65, "298 K": 51, "600 K": -25, "1000 K": -181}, "vibrational_entropy_J_per_K_mol_atoms": {"50 K": 0.6, "100 K": 2.9, "200 K": 9.8, "298 K": 16.4, "600 K": 31.1, "1000 K": 43.2}, "isochoric_heat_capacity_J_per_K_mol_atoms": {"50 K": 1.5, "100 K": 6.1, "200 K": 14.1, "298 K": 18.5, "600 K": 22.9, "1000 K": 24.2}, "isochoric_specific_heat_at_298_K_J_per_g_K": 0.657, "mean_on_site_force_constant_N_per_m": {"V": 392, "O": 229, "F": 129}, "rms_displacement_along_one_axis_at_298_K_Å": {"V": 0.065, "O": 0.079, "F": 0.091}, "rms_displacement_along_one_axis_at_0_K_Å": {"V": 0.037, "O": 0.055, "F": 0.059}, "rms_displacement_by_axis_at_298_K_Å": {"V": {"a": 0.058, "b": 0.077, "c": 0.059}, "O": {"a": 0.072, "b": 0.092, "c": 0.073}, "F": {"a": 0.102, "b": 0.092, "c": 0.078}}}, "structure": {"cell": {"a": 6.281, "b": 7.183, "c": 5.753}, "sites": [["V", "4a", 0, 0, 0], ["V", "4c", 0, 0.435, 0.25], ["O", "4c", 0, 0.1946, 0.25], ["O", "8e", 0.3087, 0, 0], ["F", "4c", 0, 0.8103, 0.25]], "relaxed_in": "r²SCAN+U (U = 1 eV on V)", "starting_structure": "a calculated one from the Materials Project"}, "ground_state": {"method": "r²SCAN+U", "program": "dft", "energy_above_hull_meV_per_atom": 0, "magnetic_order": "antiferromagnetic", "kind_of_order_is_decided_in_this_method": false}, "notes_on_the_results": {"notes": ["For the interpolation, each force constant, apart from the dipoles' part, which is summed by Ewald's method, is shared among its pair's periodic images, with weights that fall as the seventh power of their distance, and the shares are then adjusted to meet Born and Huang's conditions of rotational invariance and zero stress. That leaves the modes at the superlattice's own wavevectors as they were calculated.", "The zone's boundary is listed only where a wave doubles the cell. The softest mode there has 60% of its kinetic energy on V, 24% on F and 16% on O, and moves the atoms mostly along b. F moves furthest.", "The spectrum has no gap wider than 6 cm⁻¹.", "The forces are those of its calculated antiferromagnetic order at 0 K.", "The dispersion's lines are in the reciprocal axes of the conventional cell, and run from Γ up to the wave that doubles the primitive cell. A point with * is interpolated, which is least sure for the lowest branches, and can make a real mode imaginary, or an imaginary one real. At ζ = 0 the longitudinal modes have their shift for that direction. On a superlattice under 10 Å across, a low mode with * can be off by half or more, as one was in our test of HfVGe. The moments make some equivalent directions unlike. Each line is only one of those, and its indices don't say which.", "The remaining notes are on the crystal's structure and ground state.", "In its magnetic order, a distortion shifts atoms by up to 0.01 Å, which is averaged out in the structure that is given."]}, "run_times": {"this_property": ["r²SCAN+U single point, 163 runs (spin-polarised): from 29 s (24 atoms, 128 k-points) to 2.3 min (48 atoms, 64 k-points) on 16 vCPUs (AMD EPYC), summing to 3.0 h.", "PBEsol+U single point, 4 runs (24 atoms, spin-polarised): from 13 s (24 k-points, light settings) to 22 s (36 k-points) on 4 vCPUs (AMD EPYC), summing to 70 s.", "PBEsol+U single point (24 atoms, 144 k-points, spin-polarised): 20 s on 16 vCPUs (AMD EPYC).", "PBEsol+U search for the lowest filling of the orbitals, 2 runs (24 atoms, 12 k-points, spin-polarised, light settings): 10 to 75 s each on 4 vCPUs (AMD EPYC).", "PBEsol+U relaxation (24 atoms, 36 k-points, spin-polarised, 6 steps): 15 s on 16 vCPUs (AMD EPYC).", "PBEsol+U single point with band energies, 3 runs (24 atoms, 144 k-points, spin-polarised): from 21 s (bands at 10 k-points) to 38 s (bands at 102 k-points) on 16 vCPUs (AMD EPYC), summing to 81 s.", "PBEsol+U DFPT permittivity and Born charges with their ground state (24 atoms, 96 k-points, further k-points of its own for the field's response, spin-polarised): 99 s on 16 vCPUs (AMD EPYC).", "phonopy, phonon spectrum and thermal properties from given force constants (12 atoms): 8 s on 4 vCPUs (Intel Xeon).", "phonopy, phonon spectrum and thermal properties from given force constants (12 atoms): 24 s on 1 vCPU (Intel Xeon).", "phonopy, phonon density of states from given force constants (12 atoms): 9 s on 1 vCPU (Intel Xeon).", "phonopy, phonon dispersion from given force constants (12 atoms): 1 s on 1 vCPU (Intel Xeon).", "Together these used 49 vCPU-hours."]}}